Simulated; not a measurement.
{"formula": "Cu3Mg(OH)6Cl2", "space_group": "P-3m1", "property": "the elastic constants, and the bulk, shear and Young's moduli, in a hybrid", "method": {"name": "small strains in a hybrid, starting from the crystal as relaxed in B3LYP", "program": "dft", "run_in": "B3LYP", "as_run": ["The DFT code strained the relaxed crystal in B3LYP. Its stresses aren't corrected for its coarse k-mesh, since we make no such correction for a magnetic insulator."], "by_quantity": ["bulk modulus: B3LYP, Hill's mean"], "in_general": "The crystal is strained slightly along each independent direction, in the hybrid that relaxed it and its own magnetic order. Each cell's atoms are relaxed on a coarse k-mesh, and r²SCAN's change of stress on a fine one corrects for that, except in a magnetic or correlated insulator, or where a strain nearly closes r²SCAN's gap. The moduli are Hill's means at 0 K. The DFT code relaxes the crystal and each strained cell's atoms, and gives the stresses. Our own scripts combine them and fit the constants."}, "notes": ["The DFT code strained the relaxed crystal in B3LYP. Its stresses aren't corrected for its coarse k-mesh, since we make no such correction for a magnetic insulator."], "structure": {"cell": {"a": 6.339, "c": 5.912}, "sites": [["Cu", "3e", 0.5, 0, 0], ["Mg", "1a", 0, 0, 0], ["O", "6i", 0.1766, 0.8234, 0.1501], ["H", "6i", 0.1985, 0.8015, 0.3089], ["Cl", "2d", "1/3", "2/3", 0.6246]], "relaxed_in": "B3LYP", "starting_structure": "a measured one from the Crystallography Open Database"}, "values": {"bulk_modulus_in_GPa": 42, "shear_modulus_in_GPa": 24, "Young's_modulus_in_GPa": 61}, "notes_on_the_results": {"notes": ["Elastic constants in GPa (atoms relaxed under strains of about 1%, x along a and y in the plane of a and b): C₁₁ = 104, C₁₂ = 33.6, C₁₃ = 17.1, C₃₃ = 55.4, C₄₄ = 15.7, C₁₄ = 1.0.", "A polycrystal, by Hill's mean: bulk modulus 41.7 GPa, shear modulus 24.4 GPa, Young's modulus 61.3 GPa, Poisson's ratio 0.25."]}, "run_times": {"this_calculation": ["B3LYP relaxation in a fixed cell for the elastic constants, 5 runs (18 atoms, 36 k-points, spin-polarised): from 39 s (4 steps) to 86 s (5 steps) on 16 vCPUs, summing to 5.0 min."]}}